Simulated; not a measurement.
{"formula": "CsI", "space_group": "Pm-3m", "property": "relaxed structure and ground state", "method": {"name": "PBEsol", "program": "dft", "in_general": "The crystal is relaxed with density functional theory in a plane-wave PAW code, using PBEsol, a GGA functional, with spin. DFT starts from a learned potential's guess (PET-MAD or PET-OMat) where that lies near the starting structure, and from the starting structure too where the guess goes far. A few collinear magnetic orders are tried wherever a moment survives, and the relaxation keeps the starting symmetry unless such an order lowers it. All this is at 0 K, for perfectly ordered crystals, without zero-point energy, spin–orbit coupling, a Hubbard U or long-range dispersion forces.", "caveats": ["Spin–orbit coupling, which is left out, may narrow this gap. In our tests on 207 iodides, pooled over methods from PBE and r²SCAN to hybrids and G₀W₀, it took 0.2 eV off the gap in the median, and up to 0.5."]}, "values": {"volume_Å3_per_atom": 45.79, "density_g_per_cm3": 4.71, "formation_energy_eV_per_atom": -1.545, "band_gap_eV": 3.84, "least_direct_gap_eV": 3.92, "magnetic_order": "none"}, "structure": {"cell": {"a": 4.507}, "sites": [["Cs", "1a", 0, 0, 0], ["I", "1b", 0.5, 0.5, 0.5]], "relaxed_in": "PBEsol", "starting_structure": "a measured one from the Crystallography Open Database", "before_relaxation": {"space_group": "Pm-3m", "cell": {"a": 4.567}, "sites": [["Cs", "1a", 0, 0, 0], ["I", "1b", 0.5, 0.5, 0.5]]}}, "measured": ["Measured at an unlisted temperature: a = 4.567 Å (Wyckoff, Crystal Structures, volume 1, 1963; COD 9008790). The relaxed volume is 3.9% smaller."], "notes_on_the_results": {"notes": ["Relaxed CsI: space group Pm-3m, 2 atoms in the primitive cell, 45.79 Å³ per atom, 4.71 g/cm³", "Neighbours: Cs has 8 I at 3.90 Å [CsI₈ cube]. I has 8 Cs at 3.90 Å.", "Formation energy: −1.545 eV per atom, from bcc Cs (space group Im-3m) and solid I₂ (space group Cmce).", "Magnetism: no moments survive from a start with parallel spins.", "Band gap (PBEsol): 3.84 eV, indirect, from M to Γ. The least direct gap is 3.92 eV, at Γ. Spin–orbit coupling, which is left out, may narrow this gap. In our tests on 207 iodides, pooled over methods from PBE and r²SCAN to hybrids and G₀W₀, it took 0.2 eV off the gap in the median, and up to 0.5."]}, "run_times": {"this_calculation": ["PBEsol single point (2 atoms, 5×5×5 k-mesh, spin-polarised): 1 s on 4 vCPUs (Intel Xeon).", "PBEsol relaxation, 2 runs (2 atoms): 3 s (5×5×5 k-mesh, 6 steps) and 4 s (500 k-points, 3 steps) on 4 vCPUs (Intel Xeon).", "PBEsol single point with band energies, 2 runs (2 atoms, 5×5×5 k-mesh): 1 s (bands at 20 k-points) and 3 s (bands at 51 k-points) on 4 vCPUs (Intel Xeon).", "Together these used 48 vCPU-seconds."]}}